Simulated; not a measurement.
{"formula": "Ta5N6", "space_group": "P6_3/mcm", "property": "surface energy and work function", "of": {"face": "(1 0 -1 0)", "termination": "half a plane of TaN2, with Ta2N2 at 1.51 Å beneath it as cut"}, "method": {"name": "r²SCAN on a slab", "program": "dft", "known_error": "In our r²SCAN tests, work functions were 0.2 eV too low on average and up to 0.7 (37 faces of 16 crystals), and five elements' mean surface energies within 21% of measurement; compounds' are untested."}, "notes": ["The surface stress is rough: in our test on one face of a metal, it went from 0.8 to 1.9 N/m with the mesh and the thickness.", "The cut leaves half of one plane on each side, and a face that ends in a whole plane can have very different values.", "The cut breaks 25.9 Ta–Ta (2.91 to 3.14 Å) and 22.2 Ta–N (2.13 to 2.19 Å) bonds per nm², for the two new faces together.", "The slab is bare and stoichiometric. A learned potential (PET-OMat) chose its cut and starting positions, from which r²SCAN relaxed it. A reconstruction may have been missed, and no other thickness was tried.", "The values leave out spin–orbit coupling."], "values": {"surface_energy_J_per_m2": 2.53, "work_function_eV": 4.28, "tensile_surface_stress_averaged_over_directions_N_per_m": 1.0, "outer_atoms_move_out_from_slab_middle_A": {"N": -0.04, "Ta": -0.15}}, "structure": {"cell": {"a": 5.185, "c": 10.421}, "sites": [["Ta", "4d", "1/3", "2/3", 0], ["Ta", "6g", 0.3241, 0, 0.25], ["N", "12k", 0.3415, 0, 0.6214]], "relaxed_in": "r²SCAN", "starting_structure": "a measured one from the Crystallography Open Database", "slab": {"atoms": 66, "thickness_A": 13.5, "surface_cell": {"a": 5.19, "b": 10.42, "gamma": 90.0}}}, "ground_state": {"method": "r²SCAN", "program": "dft", "energy_above_hull_meV_per_atom": 18, "magnetic_order": "none"}, "notes_on_the_results": {"notes": ["Another cut of this face gives 2.65 J/m², as the mean of its two sides."]}, "run_times": {"this_property": ["The learned potential PET-OMat, first guess at the structure, which DFT may not use (22 atoms): 8 s on 4 vCPUs (AMD EPYC).", "The learned potential PET-OMat, screening and relaxations of candidate slabs, 4 runs: from 34 s (at most 112 atoms, 1 face) to 2.5 min (at most 200 atoms, 3 faces) on 16 vCPUs, summing to 6.2 min.", "r²SCAN relaxation in a fixed cell, 3 runs (66 atoms, cell with vacuum): from 4.9 min (21 k-points, 8 steps) to 6.7 min (28 k-points, 8 steps) on 16 vCPUs (AMD EPYC), summing to 18 min.", "r²SCAN relaxation in a fixed cell (22 atoms, 49 k-points, cell with vacuum, 7 steps): 8 s on one H100 GPU.", "r²SCAN single point, 2 runs: 9 s (66 atoms, 44 k-points, cell with vacuum) and 14 s (22 atoms, 880 k-points) on one H100 GPU.", "r²SCAN single point, 4 runs: from 9 s (22 atoms, 121 k-points, cell with vacuum) to 4.4 min (66 atoms, 66 k-points, cell with vacuum) on 16 vCPUs, summing to 8.6 min.", "r²SCAN single point (22 atoms, 847 k-points): 27 s on 4 vCPUs (AMD EPYC).", "Together these used 8.8 vCPU-hours and 31 s of an H100.", "These runs were for 4 cuts of its faces together."]}}